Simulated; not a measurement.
{"formula": "Cs5BiMo4O16", "space_group": "C2/c", "property": "electric field gradients and quadrupole couplings", "method": {"name": "r²SCAN", "program": "dft", "known_error": "In our tests on 74 crystals, 83 quadrupole couplings of various elements lay typically 10% from the measured ones, and within 25% four times in five, though small ones can be far off."}, "notes": ["The gradients are for atoms at rest. Vzz is the tensor's principal value of largest size. A coupling is the size of eQVzz/h, for the isotope's tabulated quadrupole moment Q (Stone, IAEA, INDC(NDS)-0833, 2021, and for Bi arXiv:2503.19488). A site's number counts its element's sites in the structure's order. The gradients are calculated with harder PAW data than usual, which can change the gradients at elements other than Bi by about a tenth.", "Spin–orbit coupling is left out, which can move the gradients at and beside Bi. In our tests it moved some heavy elements' by next to nothing, and Bi's in Bi₂Se₃ by over half.", "The remaining notes are on the crystal's structure and ground state.", "With spin–orbit coupling a gap in r²SCAN is usually too narrow, so it needn't be nearer the real one than the gap without."], "caution": "Some of these results are doubtful; see the notes after them.", "values": {"sites": {"Cs1": {"Vzz_1e21_V_per_m2": -9.34, "asymmetry": 0.45, "isotope": "133Cs", "quadrupole_coupling_size_MHz": 0.774, "highest_NQR_line_MHz": 0.163}, "Cs2": {"Vzz_1e21_V_per_m2": 8.1, "asymmetry": 0.36, "isotope": "133Cs", "quadrupole_coupling_size_MHz": 0.672, "highest_NQR_line_MHz": 0.142}, "Cs3": {"Vzz_1e21_V_per_m2": -11.2, "asymmetry": 0.46, "isotope": "133Cs", "quadrupole_coupling_size_MHz": 0.928, "highest_NQR_line_MHz": 0.194}, "Bi": {"Vzz_1e21_V_per_m2": -22.1, "asymmetry": 0.3, "Vzz_axis": "along b", "isotope": "209Bi", "quadrupole_coupling_size_MHz": 225, "highest_NQR_line_MHz": 37.3}, "Mo1": {"Vzz_1e21_V_per_m2": -2.98, "asymmetry": 0.73, "isotope": "95Mo", "quadrupole_coupling_size_MHz": 1.58, "highest_NQR_line_MHz": 0.438}, "Mo2": {"Vzz_1e21_V_per_m2": 2.98, "asymmetry": 0.47, "isotope": "95Mo", "quadrupole_coupling_size_MHz": 1.59, "highest_NQR_line_MHz": 0.458}, "O1": {"Vzz_1e21_V_per_m2": -1.55, "asymmetry": 0.81, "isotope": "17O", "quadrupole_coupling_size_MHz": 0.957, "highest_NQR_line_MHz": 0.261}, "O2": {"Vzz_1e21_V_per_m2": 3.51, "asymmetry": 0.4, "isotope": "17O", "quadrupole_coupling_size_MHz": 2.17, "highest_NQR_line_MHz": 0.633}, "O3": {"Vzz_1e21_V_per_m2": -1.25, "asymmetry": 0.2, "isotope": "17O", "quadrupole_coupling_size_MHz": 0.776, "highest_NQR_line_MHz": 0.231}, "O4": {"Vzz_1e21_V_per_m2": -1.25, "asymmetry": 0.9, "isotope": "17O", "quadrupole_coupling_size_MHz": 0.773, "highest_NQR_line_MHz": 0.208}, "O5": {"Vzz_1e21_V_per_m2": 5.75, "asymmetry": 0.25, "isotope": "17O", "quadrupole_coupling_size_MHz": 3.56, "highest_NQR_line_MHz": 1.05}, "O6": {"Vzz_1e21_V_per_m2": -1.95, "asymmetry": 0.71, "isotope": "17O", "quadrupole_coupling_size_MHz": 1.21, "highest_NQR_line_MHz": 0.335}, "O7": {"Vzz_1e21_V_per_m2": -1.69, "asymmetry": 0.57, "isotope": "17O", "quadrupole_coupling_size_MHz": 1.04, "highest_NQR_line_MHz": 0.296}, "O8": {"Vzz_1e21_V_per_m2": 1.57, "asymmetry": 0.75, "isotope": "17O", "quadrupole_coupling_size_MHz": 0.97, "highest_NQR_line_MHz": 0.267}}}, "structure": {"cell": {"a": 8.393, "b": 25.449, "c": 10.475, "beta": 109.98}, "sites": [["Cs", "4e", 0, 0.0606, 0.25], ["Cs", "8f", 0.1106, 0.4405, 0.9434], ["Cs", "8f", 0.121, 0.1879, 0.948], ["Bi", "4e", 0, 0.3043, 0.25], ["Mo", "8f", 0.2094, 0.3122, 0.6386], ["Mo", "8f", 0.2247, 0.0725, 0.6468], ["O", "8f", 0.0027, 0.0753, 0.5799], ["O", "8f", 0.0268, 0.31, 0.4829], ["O", "8f", 0.1084, 0.1792, 0.4024], ["O", "8f", 0.1918, 0.363, 0.7453], ["O", "8f", 0.1893, 0.3658, 0.2648], ["O", "8f", 0.1996, 0.4388, 0.4862], ["O", "8f", 0.2119, 0.4809, 0.2419], ["O", "8f", 0.2284, 0.2511, 0.727]], "relaxed_in": "r²SCAN", "starting_structure": "a calculated one from the Materials Project"}, "ground_state": {"method": "r²SCAN", "program": "dft", "energy_above_hull_meV_per_atom": 0, "magnetic_order": "none"}, "notes_on_the_results": {"notes": ["By Löwdin's projections, Bi's p orbital along the axis of Vzz holds 0.53 electrons, and the two across it 0.47 each on average. These counts move charge from anions to cations, so they compare only between sites with like neighbours, and to about 0.03 electron. In our tests an imbalance of under 0.2 electron followed the gradient poorly.", "Where the asymmetry is near 1, Vzz's sign and axis say little.", "The remaining notes are on the crystal's structure and ground state.", "The ground state's band edges weren't searched for again with spin–orbit coupling, so its gap with that may be too wide.", "Without spin–orbit coupling, a wide gap in r²SCAN of an oxide of Bi is typically within about 10% of the measured edge of absorption."]}, "run_times": {"this_property": ["r²SCAN single point with electric field gradients (52 atoms, 40 k-points, 800 eV cutoff): 2.4 min on 16 vCPUs (AMD EPYC).", "r²SCAN single point (52 atoms, 40 k-points): 78 s on 16 vCPUs (AMD EPYC).", "Together these used 59 vCPU-minutes."]}}